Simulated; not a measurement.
{"formula": "Nb6IrSn", "space_group": "Pm-3", "property": "relaxed structure and formation energy", "method": {"name": "r²SCAN", "program": "dft", "known_error": "On alloys and other crystals with few anions or none in our tests, it missed measured formation enthalpies by 0.05 eV per atom and volumes by 1.5% on average. Its competing phases and elements may have used any of our builds. Put on one zero, their energies agreed within 0.13 meV per atom in nine of ten, but about one magnetic run in fifty ended in another state."}, "notes": ["A learned potential took the relaxation's first steps, and DFT finished it. No distortion of lower symmetry was looked for, except any that an order of spins or orbitals brings, so the crystal may be unstable against one.", "The values with spin–orbit coupling rest on a further run, with no atom moved. All the others leave it out.", "The hull is built from a list of measured and predicted phases of these elements, in the same method. Most of those were relaxed by a learned potential and then loosely by DFT, which in a few left the potential's cell as it was.", "In our tests the cohesive energies of 22 transition metals missed by 0.4 eV per atom on average, and a compound carries its elements' errors in proportion.", "The states at the Fermi level are averaged over about 0.1 eV.", "The formation energy is relative to bcc Nb, fcc Ir and grey Sn.", "Our list of phases has no other structure of this formula, so none was compared.", "r²SCAN puts grey tin, the reference for Sn, about 0.1 eV per atom too far below white tin, the metal (against the real difference in Mehl et al., arXiv:2010.07168). So a metal's formation energy can be about 0.1 eV too high for each Sn atom, as our fit to measured intermetallics also finds, with a wide scatter. That changes its energy above the hull only where elemental Sn is a competing phase."], "structure": {"cell": {"a": 5.222}, "sites": [["Nb", "6f", 0.2422, 0, 0.5], ["Ir", "1a", 0, 0, 0], ["Sn", "1b", 0.5, 0.5, 0.5]], "relaxed_in": "r²SCAN", "before_relaxation": {"source": "a calculated one, made by putting other elements into a structure from the Materials Project or the Crystallography Open Database and relaxing it with the learned potential PET-OMat", "space_group": "Pm-3", "cell": {"a": 5.252}, "sites": [["Nb", "6f", 0.2437, 0, 0.5], ["Ir", "1a", 0, 0, 0], ["Sn", "1b", 0.5, 0.5, 0.5]]}}, "values": {"formation_energy_eV_per_atom": -0.31, "energy_above_hull_meV_per_atom": 46, "cohesive_energy_eV_per_atom": 6.43, "band_gap_eV": 0.0, "states_at_fermi_level_per_eV_per_atom": 1.01, "unenhanced_sommerfeld_coefficient_mJ_per_K2_per_mol_of_atoms": 2.38, "density_g_per_cm3": 10.13, "volume_Å3_per_atom": 17.8, "magnetic_order": "none", "formation_energy_with_spin_orbit_eV_per_atom": -0.319, "band_gap_with_spin_orbit_eV": 0.0, "states_at_fermi_level_with_spin_orbit_per_eV_per_atom": 0.98, "dimensions_of_bonding": 3, "is_polar": false, "nearest_neighbours_Å": {"Nb–Nb": 2.53, "Nb–Ir": 2.9, "Nb–Sn": 2.94}, "neighbours": {"Nb": "10 Nb (1 at 2.53, 1 at 2.69 and 8 at 3.20 Å), 2 Ir at 2.90 Å and 2 Sn at 2.94 Å", "Ir": "12 Nb at 2.90 Å [distorted icosahedron]", "Sn": "12 Nb at 2.94 Å [icosahedron]"}, "lowest_mixture_of_other_formulas": [{"formula": "Nb3Ir", "space_group": "Pm-3n", "share_of_atoms": 0.5, "formation_energy_eV_per_atom": -0.487, "structure_is_from": "the Materials Project"}, {"formula": "Nb3Sn", "space_group": "Pm-3n", "share_of_atoms": 0.5, "formation_energy_eV_per_atom": -0.226, "structure_is_from": "the Materials Project"}], "energy_above_that_mixture_meV_per_atom": 46}, "notes_on_the_results": {"notes": ["No lower state came from starting with parallel or opposed spins."]}, "run_times": {"relaxation_and_ground_state": ["The learned potential PET-MAD, first guess at the structure, which DFT may not use (8 atoms): 11 s on 4 vCPUs (AMD EPYC).", "r²SCAN single point, 13 runs (8 atoms): from 6 s (256 k-points, light settings) to 26 s (250 k-points, spin-polarised, light settings) on 4 vCPUs (AMD EPYC), summing to 3.0 min.", "r²SCAN single point, 4 runs (16 atoms, spin-polarised, light settings): from 10 s (5×5×5 k-mesh) to 15 s (128 k-points) on 16 vCPUs (AMD EPYC), summing to 47 s.", "r²SCAN relaxation (8 atoms, 250 k-points, 5 steps): 12 s on 4 vCPUs (AMD EPYC).", "r²SCAN single point with band energies (8 atoms, 432 k-points, bands at 100 k-points): 18 s on 4 vCPUs (AMD EPYC).", "r²SCAN single point with density of states (8 atoms, 128 k-points, 1,024-point k-mesh for the density of states): 12 s on 4 vCPUs (AMD EPYC).", "r²SCAN+SOC single point with density of states (8 atoms, 128 k-points, 1,024-point k-mesh for the density of states): 12 s on 16 vCPUs (AMD EPYC).", "Together these used 31 vCPU-minutes."]}}